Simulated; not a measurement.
{"formula": "VO2", "space_group": "I4/m", "property": "dielectric response", "method": {"name": "r²SCAN+U (U = 1 eV on V) finite displacements for the vibrations and the Born charges, by forces and Berry phases, and HSE06 perturbation theory for the electronic permittivity, at 0 K, in its magnetic order", "program": "dft", "known_error": "In our tests of this method on magnetic insulators in which HSE06 gave a value, most of them with a U, the electronic permittivity was typically 5% from the measured one (12 crystals, whose mean errors reached 10%), and the static one typically 7% (15, many measured at room temperature, whose mean errors reached 21%)."}, "notes": ["Perturbation theory here doesn't take r²SCAN with spin, so the electronic permittivity is HSE06's, on the same structure.", "The indices and the reflectance, at normal incidence, hold well below the gap and above the vibrations, and the polarisability is by Clausius and Mossotti's relation. A single permittivity is a mean over directions, and the single index and the reflectance follow from the mean electronic permittivity. The principal indices are listed lowest first, and the birefringence is their spread.", "Tensors have x along a and y in the plane of a and b, and a Born tensor is that of the atom at its site's listed position, with a row for each direction of the field. An element's sites are numbered in the structure's order.", "The listed frequencies are harmonic, at Γ and transverse, with each degenerate set given once. Stability away from Γ wasn't calculated.", "The remaining notes are on the crystal's structure and ground state.", "r²SCAN+U can choose the wrong magnetic order, or give one to a crystal that really has none.", "A U can give moments to a compound with one d electron that really has none, as it does the metal SrVO₃, and VO₂, whose ions really pair."], "caution": "Some of these results are doubtful; see the notes after them.", "values": {"static_permittivity": 32.1, "electronic_permittivity": 5.25, "ionic_permittivity": 26.9, "refractive_index": 2.29, "principal_refractive_indices": [2.261, 2.261, 2.352], "birefringence": 0.091, "reflectance_below_the_gap": 0.154, "electronic_polarisability_Å3_per_formula_unit": 5.05, "static_permittivity_tensor": [[22.1, 0, 0], [0, 22.1, 0], [0, 0, 52.2]], "electronic_permittivity_tensor": [[5.11, 0, 0], [0, 5.11, 0], [0, 0, 5.53]], "born_charges_e": [{"site": "V", "mean": 5.27, "tensor": [[4.23, -1.61, 0], [-1.72, 5.94, 0], [0, 0, 5.64]]}, {"site": "O1", "mean": -2.34, "tensor": [[-2.63, -1.44, 0], [-1.48, -2.06, 0], [0, 0, -2.34]]}, {"site": "O2", "mean": -2.93, "tensor": [[-1.1, -0.32, 0], [-0.17, -4.39, 0], [0, 0, -3.3]]}], "infrared_active_frequencies_cm-1": [205, 221, 297, 471, 477, 569, 785], "permittivity_that_each_adds": [15.1, 4.99, 1.75, 3.45, 0.5, 1.05, 0.07], "other_optical_frequencies_cm-1": [119, 148, 161, 176, 313, 351, 358, 381, 387, 411, 414, 451, 480, 480, 604, 682, 717, 757], "highest_polar_longitudinal_frequency_cm-1": 849}, "measured": ["Measured on VO2 (P21/c): electronic permittivity 9.7.", "Measured on VO2 (P21/c): electronic permittivity 12 (295 K, infrared micro-transmission).", "Measured on VO2 (low-temperature phase, P21/c): highest zone-centre phonon 710 cm⁻¹ (infrared-active, E perpendicular to a_m, infrared spectroscopy).", "Measured on VO2 (P21/c): refractive index 2.76 (at 3400 nm).", "Measured on VO2 (P21/c): refractive index 2.59.", "Measured on VO2 (P21/c): refractive index 2.51 (at 630 nm).", "Measured on VO2 (monoclinic, P21/c): static permittivity 30 (low-temperature insulating phase, approximate)."], "structure": {"cell": {"a": 9.791, "c": 3.011}, "sites": [["V", "8h", 0.1509, 0.3306, 0], ["O", "8h", 0.1591, 0.7923, 0], ["O", "8h", 0.1665, 0.5294, 0]], "relaxed_in": "r²SCAN+U (U = 1 eV on V)", "starting_structure": "a calculated one from the Alexandria database"}, "ground_state": {"method": "r²SCAN+U", "program": "dft", "energy_above_hull_meV_per_atom": 60, "magnetic_order": "ferromagnetic"}, "notes_on_the_results": {"notes": ["Of the 26.9 that the ions add to the mean permittivity, 15.1 comes from the vibration at 205 cm⁻¹ (kinetic energy 64% O and 36% V), 4.99 from that at 221 cm⁻¹ (52% V and 48% O) and 3.45 from that at 471 cm⁻¹ (66% O and 34% V). The polar vibrations' mean frequency, weighted by what each adds and taken over inverse squares, is 232 cm⁻¹.", "The lowest optical vibration's kinetic energy is 91% V, and the highest one's 87% O and 13% V.", "Where the gap without exact exchange is narrow or closed, as it is here, HSE06's electronic permittivity can be far off.", "The structure's symmetry forbids piezoelectricity.", "For comparison, the crystal was relaxed again and calculated wholly in PBEsol, with a U of 2.4 eV on V. Its volume there is 0.5% smaller. Its gap on the k-mesh is then 0.73 eV. That gives a mean electronic permittivity of 6.96 and a static one of 32.8, with the lowest vibration at 118 cm⁻¹. That relaxation, and any run in PBEsol with phonons or Berry phases, count in this record's times, but not in its values.", "The remaining notes are on the crystal's structure and ground state.", "The crystal lies 60 meV per atom above another structure of this formula, one from our own calculations in space group P2_1/c.", "Another structure of this formula, a measured one (COD 3000344) in space group P2_1/c, lies 51 meV per atom below the crystal.", "The gap depends on the magnetic order: on the k-points of the final runs in r²SCAN+U, an order with opposed spins at +7.9 meV per V has a gap about 0.4 eV wider than the given order's."]}, "run_times": {"this_property": ["r²SCAN+U finite-difference Γ-point phonons with their ground state (12 atoms, 160 k-points, spin-polarised): 2.2 min on 16 vCPUs (AMD EPYC).", "r²SCAN+U single point with Berry-phase polarisation, 13 runs (12 atoms, 12×12×12 k-mesh, spin-polarised): 26 s to 2.6 min each on 16 vCPUs (AMD EPYC), summing to 22 min.", "HSE06 single point (12 atoms, 81 k-points, spin-polarised): 88 s on 16 vCPUs (AMD EPYC).", "HSE06 DFPT permittivity and Born charges with their ground state (12 atoms, 81 k-points, further k-points of its own for the field's response, spin-polarised): 5.5 min on 32 vCPUs (Intel Xeon).", "PBEsol+U single point, 6 runs (12 atoms, spin-polarised): from 5 s (81 k-points) to 21 s (320 k-points) on 4 vCPUs (AMD EPYC), summing to 68 s.", "PBEsol+U search for the lowest filling of the orbitals, 2 runs (12 atoms, 24 k-points, spin-polarised, light settings): 4 to 11 s each on 4 vCPUs (AMD EPYC).", "PBEsol+U relaxation (12 atoms, 135 k-points, spin-polarised, 6 steps): 12 s on 16 vCPUs (AMD EPYC).", "PBEsol+U single point with band energies (12 atoms, 324 k-points, bands at 116 k-points, spin-polarised): 12 s on 16 vCPUs (AMD EPYC).", "PBEsol+U single point with band energies (12 atoms, 324 k-points, bands at 10 k-points, spin-polarised): 20 s on 4 vCPUs (AMD EPYC).", "PBEsol+U DFPT Γ-point phonons, permittivity and Born charges with their ground state (12 atoms, 160 k-points, further k-points of its own for the field's response, spin-polarised): 47 s on 16 vCPUs (AMD EPYC).", "Together these used 10 vCPU-hours."]}}